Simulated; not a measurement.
{"formula": "IrAs2", "space_group": "P2_1/c", "property": "the band gap in the modified Becke–Johnson potential, a semilocal stand-in for a hybrid", "method": {"name": "the mBJ potential, starting from the crystal as relaxed in r²SCAN", "program": "VASP 6.6.1", "run_in": "mBJ", "in_general": "Tran and Blaha's potential (2009) is made for gaps. It is self-consistent on the ground state's structure and magnetic order, without spin–orbit coupling. In our tests against measured gaps, it erred by 0.2 eV without bias for 29 common s–p semiconductors, where r²SCAN was 0.55 too low. mBJ averaged 0.7 too low for wide-gap insulators, 0.4 for empty d shells and 1.3 for copper(I). Open d shells can be far off. VASP gives the potential and its levels, and our own scripts find the band edges.", "caveats": ["The authors of mBJ fitted its two parameters to the measured band gaps of 23 solids, and this crystal may have been among them."]}, "values": {"band_gap_in_mBJ_in_eV": 0.92, "excess_of_the_least_direct_gap_over_the_band_gap_in_mBJ_in_eV": 0.28}, "structure": {"cell": {"a": 6.09, "b": 6.097, "c": 6.189, "beta": 112.89}, "sites": [["Ir", "4e", 0.2275, 0.0004, 0.2085], ["As", "4e", 0.1616, 0.1291, 0.8161], ["As", "4e", 0.3456, 0.6256, 0.1265]], "relaxed_in": "r²SCAN", "starting_structure": "a measured one from the Crystallography Open Database"}, "notes_on_the_results": {"notes": ["Band gap in mBJ, by VASP, on the structure that r²SCAN gave: 0.92 eV, indirect, from a point near k = (0.4, 0.49, −0.55) to Γ. The least direct gap is 1.20 eV, at a point near k = (0.44, 0.49, −0.54). Here k is in the reciprocal axes of the conventional cell.", "The potential's strength c, which follows from the cell's mean of |∇ρ|/ρ, is 1.23. Becke and Johnson's own potential has c = 1.", "Band gap in r²SCAN itself, by our DFT code in the ground state: 0.91 eV, indirect, from the zone-boundary point k = (0.5, 0, 0) to Γ."]}, "run_times": {"this_calculation": ["VASP, mBJ ground state and band-edge search (12 atoms, 96 k-points): 5.8 min on 16 vCPUs (AMD EPYC)."]}}